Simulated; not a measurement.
{"formula": "GeTe", "space_group": "P3m1", "property": "band gap", "method": {"name": "HSE06, without phonons or spin–orbit coupling, but for the values that name the coupling", "program": "dft", "known_error": "In our tests HSE06 closed several narrow gaps, of up to 0.3 eV, and an optical one of 0.75 eV. A zero can also be false where the real crystal has a lower symmetry."}, "notes": ["The calculation keeps the crystal's symmetry, so it could miss a gap that needs orbitals or charges to order, or atoms to pair."], "caution": "The crystal's structure or ground state is in some doubt; see the notes after the results.", "structure": {"cell": {"a": 3.942, "c": 4.589}, "sites": [["Ge", "1a", 0, 0, 0], ["Te", "1b", "1/3", "2/3", 0.3356]], "relaxed_in": "r²SCAN+rVV10", "starting_structure": "a calculated one from the Alexandria database"}, "values": {"band_gap_eV": 0.0, "band_gap_with_spin_orbit_eV": 0.0}, "measured": ["Measured on GeTe (R3m): optical gap 0.8 eV (crystalline, approximate absorption edge, probably Burstein-shifted above the true gap).", "Measured on GeTe (amorphous): optical gap 0.7 eV (298 K, Tauc gap)."], "ground_state": {"method": "r²SCAN+rVV10", "program": "dft", "energy_above_hull_meV_per_atom": 95, "band_gap_eV": 0.0, "band_gap_with_spin_orbit_eV": 0.0, "magnetic_order": "none"}, "notes_on_the_results": {"notes": ["The valence and conduction bands overlap, by at least 0.23 eV.", "When HSE06 is made self-consistent with spin–orbit coupling, any gap is still under 0.05 eV.", "The remaining notes are on the crystal's structure and ground state.", "The crystal lies 95 meV per atom above another structure of this formula, one from Alexandria in space group R-3m.", "Another structure of this formula, one from the Materials Project in space group R3m, lies 70 meV per atom below the crystal."]}, "run_times": {"this_property": ["HSE06 single point with band energies (2 atoms, 288 k-points, bands at 2 k-points): 11 s on 16 vCPUs (AMD EPYC).", "HSE06+SOC single point with band energies (2 atoms, 288 k-points, bands at 1 k-point): 42 s on 16 vCPUs (AMD EPYC).", "Together these used 14 vCPU-minutes."]}}